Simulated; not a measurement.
{"formula": "Cs2KIF8", "space_group": "I-4m2", "property": "relaxed structure and formation energy", "method": {"name": "r²SCAN", "program": "dft", "known_error": "On oxides and halides in our tests, it missed measured formation enthalpies by 0.07 eV per atom and volumes by 1% on average. Its competing phases and elements may have used any of our builds. Put on one zero, their energies agreed within 0.13 meV per atom in nine of ten, but about one magnetic run in fifty ended in another state."}, "notes": ["A learned potential took the relaxation's first steps, and DFT finished it. No distortion of lower symmetry was looked for, except any that an order of spins or orbitals brings, so the crystal may be unstable against one.", "The values with spin–orbit coupling rest on a further run, with no atom moved. All the others leave it out.", "The hull is built from a list of measured and predicted phases of these elements, in the same method. Most of those were relaxed by a learned potential and then loosely by DFT, which in a few left the potential's cell as it was.", "A label such as Cs1 counts that element's sites, in the structure's order.", "The formation energy is relative to bcc Cs, bcc K, solid I₂ and F₂ molecules.", "Our list of phases has no other structure of this formula, so none was compared.", "The gap of a halide in r²SCAN is typically 25 to 35% too narrow, by our tests.", "With spin–orbit coupling a gap in r²SCAN is usually too narrow, so it needn't be nearer the real one than the gap without."], "structure": {"cell": {"a": 6.407, "c": 11.744}, "sites": [["Cs", "2a", 0, 0, 0], ["Cs", "2c", 0, 0.5, 0.25], ["K", "2b", 0, 0, 0.5], ["I", "2d", 0, 0.5, 0.75], ["F", "16j", 0.1883, 0.304, 0.6453]], "relaxed_in": "r²SCAN", "before_relaxation": {"source": "a calculated one from the Alexandria database", "space_group": "I-4m2", "cell": {"a": 6.474, "c": 11.926}, "sites": [["Cs", "2a", 0, 0, 0], ["Cs", "2c", 0, 0.5, 0.25], ["K", "2b", 0, 0, 0.5], ["I", "2d", 0, 0.5, 0.75], ["F", "16j", 0.1885, 0.3045, 0.6457]]}}, "values": {"formation_energy_eV_per_atom": -2.301, "energy_above_hull_meV_per_atom": 65, "cohesive_energy_eV_per_atom": 3.18, "band_gap_eV": 4.67, "gap_is_direct": false, "least_direct_gap_eV": 4.69, "density_g_per_cm3": 4.02, "volume_Å3_per_atom": 20.08, "magnetic_order": "none", "formation_energy_with_spin_orbit_eV_per_atom": -2.293, "band_gap_with_spin_orbit_eV": 4.09, "least_direct_gap_with_spin_orbit_eV": 4.09, "dimensions_of_bonding": 3, "is_polar": false, "nearest_neighbours_Å": {"I–F": 2.13, "K–F": 2.86, "Cs–F": 2.91}, "neighbours": {"Cs1": "8 F at 2.91 Å", "Cs2": "8 F at 3.05 Å", "K": "8 F at 2.86 Å", "I": "8 F at 2.13 Å [IF₈ cube]", "F": "1 I at 2.13 Å, 1 K at 2.86 Å and 2 Cs at 2.91 and 3.05 Å"}, "lowest_mixture_of_other_formulas": [{"formula": "Cs2IF7", "space_group": "C2/c", "share_of_atoms": 0.833, "formation_energy_eV_per_atom": -2.253, "structure_is_from": "Alexandria"}, {"formula": "KF", "space_group": "Fm-3m", "share_of_atoms": 0.167, "formation_energy_eV_per_atom": -2.929, "structure_is_from": "the Materials Project"}], "energy_above_that_mixture_meV_per_atom": 65}, "notes_on_the_results": {"notes": ["No moments survive from a start with parallel spins.", "The band gap is indirect, from a point near k = (0.33, 0.1, 1) to the zone-boundary point k = (0.5, 0, 0.5). The least direct gap lies at the zone-boundary point k = (0.5, 0, 0.5). Here k is in the reciprocal axes of the conventional cell."]}, "run_times": {"relaxation_and_ground_state": ["The learned potential PET-MAD, first guess at the structure, which DFT may not use (12 atoms): 9 s on 4 vCPUs (AMD EPYC).", "r²SCAN single point, 3 runs (12 atoms): from 13 s (3×3×3 k-mesh) to 27 s (200 k-points) on 4 vCPUs (Intel Xeon), summing to 66 s.", "r²SCAN relaxation (12 atoms, 36 k-points, 5 steps): 18 s on 4 vCPUs (Intel Xeon).", "r²SCAN single point with band energies, 2 runs (12 atoms, 36 k-points): 25 s (bands at 51 k-points) and 31 s (bands at 27 k-points) on 4 vCPUs (Intel Xeon).", "r²SCAN+SOC single point with band energies, 2 runs (12 atoms, 3×3×3 k-mesh): 4 s (with a search for the band edges over many further k-points) and 12 s (bands at 11 k-points) on 16 vCPUs.", "Together these used 14 vCPU-minutes."]}}